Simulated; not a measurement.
{"formula": "LiCeEuSe3", "space_group": "Cmcm", "property": "Mössbauer parameters", "of": {"nucleus": "151Eu"}, "method": {"name": "r²SCAN+rVV10", "program": "dft", "known_error": "In our tests its isomer shifts missed 26 measured ones by 1.3 mm/s on average, of a range of 14."}, "notes": ["The parameters are for atoms at rest. Velocities are for the γ ray of 21.54 keV. The coupling is eQVzz, for the ground level's tabulated quadrupole moment Q of +903 mb (Stone, IAEA, INDC(NDS)-0833, 2021).", "The isomer shift is against EuF₃, from the density at the nucleus by a straight line that is fitted to the measured shifts of 26 sites. It spreads the shifts of Eu(II) about half as widely again as they are measured. For Eu(III) it has held only in oxides and a fluoride. Beside Cl and Br, r²SCAN left that ion partly divalent, and its shift 4 mm/s too low. We haven't compared this nucleus's calculated couplings with measured ones.", "Spin–orbit coupling is left out, which can move the gradients at and beside Ce and Eu. In our tests it moved some heavy elements' by next to nothing, and Bi's in Bi₂Se₃ by over half.", "The gradients are those of the magnetic state, whose order, uneven filling of the orbitals or slight distortion can give a site a gradient or an asymmetry that the structure's symmetry forbids.", "The remaining notes are on the crystal's structure and ground state.", "r²SCAN leaves the 4f electron of trivalent Ce at the Fermi level, which can make an insulator a metal. A partly filled 4f shell has several states in r²SCAN, and a calculation can end in one that is up to 0.1 eV per atom above the lowest. r²SCAN can make the volume of a compound of divalent Eu 5% too small.", "r²SCAN puts europium's filled 4f states too high, so the real gap may be much wider than r²SCAN's.", "r²SCAN+rVV10 can choose the wrong magnetic order, or give one to a crystal that really has none."], "caution": "The crystal's structure or ground state is in some doubt; see the notes after the results.", "values": {"sites": {"Eu": {"isomer_shift_mm_per_s": -12.6, "quadrupole_coupling_mm_per_s": -10.05, "Vzz_1e21_V_per_m2": -8.0, "asymmetry": 0.52, "Vzz_axis": "along a"}}}, "structure": {"cell": {"a": 4.2, "b": 13.302, "c": 11.082}, "sites": [["Li", "4c", 0, 0.4778, 0.25], ["Ce", "4a", 0, 0, 0], ["Eu", "4c", 0, 0.7536, 0.25], ["Se", "4c", 0, 0.0848, 0.25], ["Se", "8f", 0, 0.3574, 0.0771]], "relaxed_in": "r²SCAN+rVV10", "starting_structure": "a calculated one from the Open Quantum Materials Database"}, "ground_state": {"method": "r²SCAN+rVV10", "program": "dft", "energy_above_hull_meV_per_atom": 60, "magnetic_order": "ferromagnetic", "kind_of_order_is_decided_in_this_method": false}, "notes_on_the_results": {"notes": ["No hyperfine field is given, since in our tests at Eu and Gd its contact part was 3 to 8 times the whole measured field.", "The remaining notes are on the crystal's structure and ground state.", "The magnetic order is undecided, since the states that were compared may fill their orbitals differently."]}, "run_times": {"this_property": ["r²SCAN+rVV10 single point with electric field gradients (12 atoms, 288 k-points, spin-polarised): 5.0 min on 16 vCPUs (Intel Xeon)."]}}